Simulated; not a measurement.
{"formula": "Gd5Pt3", "space_group": "P6_3/mcm", "property": "orbital make-up of the electronic states", "method": {"name": "r²SCAN, with Löwdin's projections of the states", "program": "our DFT code", "known_error": "In our tests on 61 crystals, our DFT code and VASP agreed within 0.05 eV on a centre and 1 point on a share nine times in ten, but another choice of orbitals often changes a share by 10 to 60% of itself, and typically moves a centre by 0.1 eV, or by 0.3 for an early metal's d and 0.7 for a metal's p."}, "notes": ["Our DFT code projects the states on free atoms' orbitals, made orthogonal by Löwdin's method, and our own script averages over energy, so counts and shares are approximate.", "A shell's centre is the mean energy of the middle 80% of its filled states, over all its element's atoms, and its marks are the means around their 10% and 90% points. Its count includes its share of the bonds, so a formally empty shell has one too.", "r²SCAN puts Gd's filled 4f states about 3 eV too high, and its empty ones too low.", "Energies are from the Fermi level, and states are counted down to −12 eV, or −17 for Gd 5d. A shell may have gaps between its marks, so its centre is a mean and needn't be a level. Weight in a distant band can pull a mark far out, and the centre too.", "Densities of states are of both spins, and are converged to about 5%, except beside narrow peaks and in dips. Those at the Fermi level are averaged over about 0.1 eV, so beside a steep edge they take in its tail.", "The rest of the states lies in shells that aren't named, such as most elements' outer s, or in no orbital, as between the atoms. Most metals' empty p shells aren't projected on, so their neighbours' counts and shares take in part of that weight.", "The d shell of Gd is wide enough to take in part of the neighbours' states, so its weight in the filled states and at the Fermi level can be too high.", "These states are calculated without spin–orbit coupling, which would split Gd 4f and Pt 5d.", "The remaining notes are on the crystal's structure and ground state.", "r²SCAN can choose the wrong magnetic order in a metal."], "structure": {"cell": {"a": 8.469, "c": 6.4}, "sites": [["Gd", "4d", "1/3", "2/3", 0], ["Gd", "6g", 0.2555, 0, 0.25], ["Pt", "6g", 0.609, 0, 0.25]], "relaxed_in": "r²SCAN", "starting_structure": "a calculated one from the Open Quantum Materials Database"}, "values": {"filled_shells": {"Gd 5d": {"electrons_per_atom": 2.1, "centre_eV": -2.37, "lower_mark_eV": -4.6, "upper_mark_eV": -0.3}, "Gd 4f": {"electrons_per_atom": 7.0, "centre_eV": -5.63, "lower_mark_eV": -5.8, "upper_mark_eV": -5.4}, "Pt 5d": {"electrons_per_atom": 8.9, "centre_eV": -3.64, "lower_mark_eV": -4.3, "upper_mark_eV": -2.8}}, "states_at_the_fermi_level_per_eV_per_atom": 0.78, "mean_states_per_eV_per_atom_in_ranges_from_the_fermi_level": {"−1.5 to 0 eV": 0.59, "−0.3 to 0 eV": 0.74, "0 to 0.3 eV": 0.85, "0 to 1.5 eV": 2.17}, "shares_at_the_fermi_level_percent": {"Gd 5d": 70, "Pt 5d": 9, "Gd 4f": 3, "the rest": 18}, "states_at_the_fermi_level_per_eV_per_atom_of_its_element": {"Gd 5d": 0.87, "Gd 4f": 0.039, "Pt 5d": 0.19}}, "ground_state": {"method": "r²SCAN", "program": "our DFT code", "energy_above_hull_meV_per_atom": 38, "magnetic_order": "ferromagnetic"}, "notes_on_the_results": {"notes": ["Within 1.5 eV of the Fermi level the density of states, per eV and atom and averaged over about 0.1 eV, is highest (9.41) at the upper end of that range. Within 1.5 eV of the Fermi level it is lowest (0.34) at the lower end of that range."]}, "run_times": {"this_property": ["Our DFT code, r²SCAN single point with density of states (16 atoms, 150 k-points, 891-point k-mesh for the density of states, spin-polarised): 1.9 min on 16 vCPUs (AMD EPYC)."]}}